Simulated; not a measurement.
{"formula": "V3P2", "space_group": "P4/m", "property": "relaxed structure and formation energy", "method": {"name": "r²SCAN", "program": "dft", "known_error": "On magnetic metals in our tests, it missed measured formation enthalpies by 0.08 eV per atom and volumes by 2% on average. Its competing phases and elements may have used any of our builds. Put on one zero, their energies agreed within 0.13 meV per atom in nine of ten, but about one magnetic run in fifty ended in another state."}, "notes": ["A learned potential took the relaxation's first steps, and DFT finished it. No distortion of lower symmetry was looked for, except any that an order of spins or orbitals brings, so the crystal may be unstable against one.", "The hull is built from a list of measured and predicted phases of these elements, in the same method. Most of those were relaxed by a learned potential and then loosely by DFT, which in a few left the potential's cell as it was.", "In our tests the cohesive energies of 22 transition metals missed by 0.4 eV per atom on average, and a compound carries its elements' errors in proportion.", "The states at the Fermi level are averaged over about 0.1 eV.", "A label such as V1 counts that element's sites, in the structure's order.", "The formation energy is relative to bcc V and black P (measured enthalpies usually start from red P or else from white P, which lies higher).", "Our list of phases has no other structure of this formula, so none was compared.", "r²SCAN can give a metal moments that are too large, or that the real one lacks, and can choose the wrong order."], "caution": "Some of these results are doubtful; see the notes after them.", "structure": {"cell": {"a": 9.099, "c": 3.174}, "sites": [["V", "1a", 0, 0, 0], ["V", "1d", 0.5, 0.5, 0.5], ["V", "2e", 0, 0.5, 0], ["V", "4j", 0.3129, 0.3675, 0], ["V", "4k", 0.1043, 0.784, 0.5], ["P", "4j", 0.0868, 0.2523, 0], ["P", "4k", 0.219, 0.5444, 0.5]], "relaxed_in": "r²SCAN", "before_relaxation": {"source": "a guess, made by putting other elements into another crystal's structure, and relaxing or resizing it with learned potentials", "space_group": "P4/m", "cell": {"a": 9.099, "c": 3.157}, "sites": [["V", "1a", 0, 0, 0], ["V", "1d", 0.5, 0.5, 0.5], ["V", "2e", 0, 0.5, 0], ["V", "4j", 0.3142, 0.3661, 0], ["V", "4k", 0.1058, 0.7827, 0.5], ["P", "4j", 0.0869, 0.2525, 0], ["P", "4k", 0.2192, 0.5433, 0.5]]}}, "values": {"formation_energy_eV_per_atom": -0.926, "energy_above_hull_meV_per_atom": 0, "cohesive_energy_eV_per_atom": 5.08, "band_gap_eV": 0.0, "states_at_fermi_level_per_eV_per_atom": 0.43, "unenhanced_sommerfeld_coefficient_mJ_per_K2_per_mol_of_atoms": 1.01, "density_g_per_cm3": 5.43, "volume_Å3_per_atom": 13.14, "magnetic_order": "ferrimagnetic", "kind_of_order_is_decided_in_this_method": false, "net_moment_μB_per_formula_unit": 0.93, "dimensions_of_bonding": 3, "is_polar": false, "nearest_neighbours_Å": {"V–P": 2.31}, "neighbours": {"V1": "4 P at 2.43 Å and 10 V (8 at 2.70 and 2 at 3.17 Å)", "V2": "4 P at 2.59 Å and 10 V (8 at 2.62 and 2 at 3.17 Å)", "V3": "6 P (2 at 2.39 and 4 at 2.58 Å) and 8 V (2 at 3.09, 2 at 3.17 and 4 at 3.18 Å) [VP₆ octahedron, angles 76 to 104°]", "V4": "5 P (1 at 2.31, 2 at 2.42 and 2 at 2.46 Å) and 9 V (2 at 2.62 and 7 at 2.95 to 3.17 Å)", "V5": "5 P (2 at 2.38, 2 at 2.39 and 1 at 2.42 Å) and 10 V at 2.70 to 3.18 Å", "P1": "7 V at 2.31 to 2.43 Å", "P2": "8 V at 2.42 to 2.59 Å"}, "lowest_mixture_of_other_formulas": [{"formula": "V4P3", "space_group": "Cmcm", "share_of_atoms": 0.525, "formation_energy_eV_per_atom": -0.933, "structure_is_from": "the Materials Project"}, {"formula": "V12P7", "space_group": "P-6", "share_of_atoms": 0.475, "formation_energy_eV_per_atom": -0.916, "structure_is_from": "the Materials Project"}], "energy_above_that_mixture_meV_per_atom": 0}, "notes_on_the_results": {"notes": ["Through its 4 to 6 P, each V shares faces with 0 to 2 V, edges with 8 to 10 V, and corners with 8 to 18 V (V–P–V 125 to 155°).", "The relaxed crystal is itself among the listed phases, one built by analogy with a form of V₃As₂.", "The magnetic order is undecided, since the lowest states are too close to rank with confidence."]}, "run_times": {"relaxation_and_ground_state": ["The learned potential PET-OMat, first guess at the structure, which DFT may not use (20 atoms): 10 s on 4 vCPUs (AMD EPYC).", "r²SCAN single point (20 atoms, 32 k-points, spin-polarised): 57 s on 4 vCPUs (AMD EPYC).", "r²SCAN single point, 6 runs (20 atoms, 126 k-points, spin-polarised, light settings): 30 to 81 s each on 16 vCPUs (AMD EPYC), summing to 5.6 min.", "r²SCAN relaxation, 2 runs (spin-polarised): 27 s (20 atoms, 144 k-points, 6 steps) and 38 s (40 atoms, 72 k-points, 5 steps) on 16 vCPUs (AMD EPYC).", "r²SCAN single point (20 atoms, 126 k-points, light settings): 12 s on 4 vCPUs (AMD EPYC).", "r²SCAN single point, 70 runs (spin-polarised): from 9 s to 47 s (both of those: 20 atoms, 126 k-points, light settings) on 16 vCPUs (AMD EPYC), summing to 26 min.", "r²SCAN single point with band energies (20 atoms, 320 k-points, bands at 132 k-points, spin-polarised): 41 s on 16 vCPUs (AMD EPYC).", "Together these used 9.0 vCPU-hours."]}}